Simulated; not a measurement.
{"formula": "La3Co3Bi", "space_group": "P2_1/m", "property": "magnetic ground state among collinear orders", "method": {"name": "r²SCAN", "program": "dft", "known_error": "On metals of V to Ni other than oxides and halides in our tests, it told rightly whether a magnet has a net moment or is an antiferromagnet in 82 of 96, made strong magnets' net moments 14% too large on average, and gave moments to 13 of 22 that have no magnetic order. Its competing phases and elements may have used any of our builds. Put on one zero, their energies agreed within 0.13 meV per atom in nine of ten, but about one magnetic run in fifty ended in another state."}, "notes": ["The moments are spins alone, and a site's is that within a sphere whose radius is about 0.4 of its atom's shortest bond.", "A label such as La3 counts that element's sites, in the structure's order.", "The values with spin–orbit coupling rest on a further run, with no atom moved and the spins started along c. All the others leave it out.", "r²SCAN puts the magnetic metals Cr, Fe and Co too low in energy beside many of their compounds, so one that has been made can seem unstable, most of all where that element is among its competing phases.", "Plain r²SCAN's moments in the antiferromagnetic metals that we tested were about right where the measured ones are large, but 1 to 2 μB too high where those are about 2 μB or less. Plain r²SCAN also gives moments, small or large, to many metals that have no magnetic order."], "caution": "Some of these results are doubtful; see the notes after them.", "structure": {"cell": {"a": 9.576, "b": 4.393, "c": 9.73, "beta": 119.05}, "sites": [["La", "2e", 0.0688, 0.25, 0.3861], ["La", "2e", 0.3109, 0.25, 0.9347], ["La", "2e", 0.6174, 0.25, 0.6855], ["Co", "2e", 0.1355, 0.25, 0.138], ["Co", "2e", 0.8675, 0.25, 0.0131], ["Co", "2e", 0.9722, 0.25, 0.8499], ["Bi", "2e", 0.6667, 0.25, 0.3308]], "relaxed_in": "r²SCAN", "starting_structure": "a calculated one from the Alexandria database"}, "values": {"magnetic_order": "antiferromagnetic", "kind_of_order_is_decided_in_this_method": true, "net_moment_μB_per_formula_unit": 0.0, "site_moments_μB": {"La3": [0.18, -0.18], "La2": [0.18, -0.18], "La1": [0.14, -0.14], "Co3": [1.73, -1.73], "Co1": [1.73, -1.73], "Co2": [1.69, -1.69]}, "with_spin_orbit": {"sizes_of_spin_moments_μB": {"La": 0.16, "Co": 1.71}}, "without_it_on_the_same_k_points": {"sizes_of_spin_moments_μB": {"La": 0.17, "Co": 1.72}}, "list_of_orders": [{"order": "the ground state's order (spins opposed in none of the Co–Co pairs at 2.29 Å, none at 2.56 Å and 2/3 at 7.39 Å)", "energy_meV_per_magnetic_atom": -1.2}, {"order": "parallel spins", "energy_meV_per_magnetic_atom": 0}, {"order": "spins opposed in none of the Co–Co pairs at 2.29 Å, half at 2.56 Å and half at 7.39 Å", "energy_meV_per_magnetic_atom": 88}, {"order": "spins opposed in 2/3 of the Co–Co pairs at 2.29 Å, 2/3 at 2.56 Å and 1/3 at 7.39 Å (0.8 to 1.6 μB on Co)", "energy_meV_per_magnetic_atom": 119}]}, "ground_state": {"method": "r²SCAN", "program": "dft", "energy_above_hull_meV_per_atom": 116}, "notes_on_the_results": {"notes": ["By their coarse meshes of k-points, the list's energies can be several meV off.", "The crystal's relaxation began in space group P6_3/m with 14 atoms in the primitive cell, and didn't keep that symmetry.", "Spins are parallel out to 7.12 Å, and opposed in all of the Co2–Co2 pairs at 7.26 Å and in all of the Co3–Co3 pairs at 7.42 Å. The spins form (1 0 −1) layers 1.1 to 6.1 Å apart, three up and three down.", "This is the lowest state found from 12 collinear starts. The list's distances and energies, per Co, are from rougher runs with fewer k-points, on the structure to which parallel spins first relaxed. With the two compared states relaxed and with the full k-points, this state lies 4.2 meV per Co below parallel spins. The list leaves out further states, from +119 up.", "Parallel spins gain 10.9 meV per Co by a distortion that changes the crystal's symmetry, to which an opposed order led, and the comparison allows for that."]}}